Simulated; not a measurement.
{"formula": "NaNbB4", "space_group": "P6/mmm", "property": "relaxed structure and formation energy", "method": {"name": "r²SCAN", "program": "dft", "known_error": "On alloys and other crystals with few anions or none in our tests, it missed measured formation enthalpies by 0.05 eV per atom and volumes by 1.5% on average. Its competing phases and elements may have used any of our builds. Put on one zero, their energies agreed within 0.13 meV per atom in nine of ten, but about one magnetic run in fifty ended in another state."}, "notes": ["A learned potential took the relaxation's first steps, and DFT finished it. No distortion of lower symmetry was looked for, except any that an order of spins or orbitals brings, so the crystal may be unstable against one.", "The hull is built from a list of measured and predicted phases of these elements, in the same method. Most of those were relaxed by a learned potential and then loosely by DFT, which in a few left the potential's cell as it was.", "In our tests the cohesive energies of 22 transition metals missed by 0.4 eV per atom on average, and a compound carries its elements' errors in proportion.", "The states at the Fermi level are averaged over about 0.1 eV.", "The formation energy is relative to bcc Na, bcc Nb and α-rhombohedral B.", "Our list of phases has no other structure of this formula, so none was compared."], "structure": {"cell": {"a": 3.051, "c": 7.674}, "sites": [["Na", "1a", 0, 0, 0], ["Nb", "1b", 0, 0, 0.5], ["B", "4h", "1/3", "2/3", 0.2826]], "relaxed_in": "r²SCAN", "before_relaxation": {"source": "a calculated one from the Open Quantum Materials Database", "space_group": "P6/mmm", "cell": {"a": 3.052, "c": 7.693}, "sites": [["Na", "1a", 0, 0, 0], ["Nb", "1b", 0, 0, 0.5], ["B", "4h", "1/3", "2/3", 0.2812]]}}, "values": {"formation_energy_eV_per_atom": -0.425, "energy_above_hull_meV_per_atom": 21, "cohesive_energy_eV_per_atom": 5.8, "band_gap_eV": 0.0, "states_at_fermi_level_per_eV_per_atom": 0.06, "unenhanced_sommerfeld_coefficient_mJ_per_K2_per_mol_of_atoms": 0.15, "density_g_per_cm3": 4.27, "volume_Å3_per_atom": 10.31, "magnetic_order": "none", "dimensions_of_bonding": 3, "is_polar": false, "nearest_neighbours_Å": {"B–B": 1.76, "Nb–B": 2.43, "Na–B": 2.79}, "neighbours": {"Na": "12 B at 2.79 Å and 6 Na at 3.05 Å", "Nb": "12 B at 2.43 Å and 6 Nb at 3.05 Å", "B": "3 B at 1.76 Å, 3 Nb at 2.43 Å and 3 Na at 2.79 Å"}, "shortest_distances_of_other_pairs_Å": {"Na–Nb": 3.84}, "lowest_mixture_of_other_formulas": [{"formula": "Nb5B12", "space_group": "R-3m", "share_of_atoms": 0.567, "formation_energy_eV_per_atom": -0.719, "structure_is_from": "our own calculations"}, {"formula": "NaB3", "space_group": "P4/mbm", "share_of_atoms": 0.356, "formation_energy_eV_per_atom": -0.109, "structure_is_by_analogy": true}, {"formula": "Na", "share_of_atoms": 0.078}], "energy_above_that_mixture_meV_per_atom": 21}, "notes_on_the_results": {"notes": ["The relaxed crystal is itself among the listed phases, one from OQMD.", "No moments survive from a start with parallel spins.", "Its electrons could fill whole bands, but these overlap the next by at least 1.21 eV."]}, "run_times": {"relaxation_and_ground_state": ["The learned potential PET-MAD, first guess at the structure, which DFT may not use (6 atoms): 12 s on 4 vCPUs (Intel Xeon).", "r²SCAN single point, 4 runs (6 atoms): from 5 s (720 k-points, light settings) to 7 s (720 k-points, spin-polarised, light settings) on 4 vCPUs (Intel Xeon), summing to 24 s.", "r²SCAN relaxation (6 atoms, 720 k-points, 7 steps): 10 s on 4 vCPUs (Intel Xeon).", "r²SCAN relaxation (6 atoms, 1,792 k-points, 4 steps): 4 s on 16 vCPUs (Intel Xeon).", "r²SCAN single point with band energies (6 atoms, 845 k-points, bands at 260 k-points): 6 s on 4 vCPUs (Intel Xeon).", "Together these used 4.5 vCPU-minutes."]}}